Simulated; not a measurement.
{"formula": "CsSbS6", "space_group": "P2_1/c", "property": "Bader charges", "method": {"name": "r²SCAN+rVV10, with Bader's analysis of the density", "program": "our DFT code", "known_error": "In our tests on over 100 crystals, our DFT code's and VASP's mean charges of an element differed by 0.01 e in the median, and by about 0.3 e at most, in perchlorates, where our DFT code's match a calculation with all the electrons."}, "notes": ["Sites are numbered by element in the order of the structure's list, and are given only where an element's atoms differ by 0.05 e or more.", "A Bader charge is not an oxidation state: in a salt it's usually smaller, and in an alloy it also counts how the atoms share the space.", "Our own script averages the atoms' charges, and gives any maximum of the density on a bond between two like atoms of a non-metal or metalloid to those atoms.", "The values leave out spin–orbit coupling.", "The remaining notes are on the crystal's structure and ground state.", "The gap in r²SCAN+rVV10 is typically 20 to 30% too narrow, by our tests."], "structure": {"cell": {"a": 5.891, "b": 14.326, "c": 11.452, "beta": 109.07}, "sites": [["Cs", "4e", 0.2333, 0.0899, 0.3132], ["Sb", "4e", 0.4144, 0.0964, 0.8847], ["S", "4e", 0.0832, 0.1906, 0.572], ["S", "4e", 0.16, 0.615, 0.6191], ["S", "4e", 0.2268, 0.7269, 0.7381], ["S", "4e", 0.2576, 0.681, 0.9145], ["S", "4e", 0.2465, 0.0654, 0.6348], ["S", "4e", 0.3796, 0.5706, 0.3756]], "relaxed_in": "r²SCAN+rVV10", "starting_structure": "a calculated one from the Materials Project"}, "values": {"mean_charges_e": {"Cs": 0.84, "Sb": 1.22, "S": -0.34}, "charges_of_unlike_sites_e": {"S1": -0.08, "S2": -0.44, "S3": -0.06, "S4": -0.08, "S5": -0.49, "S6": -0.91}, "mean_basin_volumes_Å3": {"Cs": 38.3, "Sb": 25.4, "S": 27.4}}, "ground_state": {"method": "r²SCAN+rVV10", "program": "our DFT code", "energy_above_hull_meV_per_atom": 0, "magnetic_order": "none"}, "run_times": {"this_property": ["Our DFT code, r²SCAN+rVV10 single point with Bader charges (32 atoms, 48 k-points): 26 s on 16 vCPUs (AMD EPYC)."]}}